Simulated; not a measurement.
{"formula": "Sc2WO6", "space_group": "P321", "property": "lattice thermal conductivity", "of": {"temperature_K": 600}, "method": {"name": "the phonons' Boltzmann equation with three-phonon, four-phonon and isotope scattering, and wave-like tunnelling between branches, on forces from r²SCAN", "program": "The DFT code, phono3py 4.13 and FourPhonon 1.3, with our own scripts for the force constants", "known_error": "In our test of r²SCAN near 300 K on 7 crystals with such strongly damped phonons, it was typically a factor of 1.4 from the measured value, and mostly too low."}, "notes": ["The crystal is taken as perfectly ordered, and any mixing of its elements on one kind of site, as in a solid solution, would usually lower the conductivity, and greatly if their masses differ widely.", "The conductivity is a mean over directions, for the perfect lattice as it is at 0 K, whether or not that survives to this temperature.", "The force constants were fitted to the forces in 52 randomly displaced supercells, with Born charges found by perturbation theory with r²SCAN.", "The strongest bonds set the cubic forces' share, which says little of a loosely held atom.", "The carriers' medians are weighted by the heat that each mode carries, and that of the free path needn't be the product of the other two. These medians follow whichever modes still carry the heat, so more scattering can raise them.", "Branches are counted from the lowest at each wavevector.", "The phonons' mesh has 225 wavevectors, and a listed mode's share of the heat is that of all its equivalent wavevectors together. The modes nearest Γ also stand for the longer waves that the mesh misses, so their shares, and those of the lowest frequencies, depend on the mesh.", "Tunnelling between branches is in the conductivity, and is left out of the shares of the heat and of the medians.", "The grains' walls are taken to scatter every phonon.", "An element's sites are numbered in the order in which the structure lists them.", "Wavevectors q are in the reciprocal axes of the conventional cell.", "The values leave out spin–orbit coupling.", "The remaining notes are on the crystal's structure and ground state.", "In a wide-gap oxide of Ti, V, Nb, Ta, Mo or W, the gap in r²SCAN is typically 0 to 15% below the measured edge of absorption, by our tests."], "caution": "Some of these results are doubtful; see the notes after them.", "structure": {"cell": {"a": 8.737, "c": 4.773}, "sites": [["Sc", "3e", 0.3665, 0, 0], ["Sc", "3f", 0.7027, 0, 0.5], ["W", "1a", 0, 0, 0], ["W", "2d", "1/3", "2/3", 0.4995], ["O", "6g", 0.0891, 0.2094, 0.2226], ["O", "6g", 0.1245, 0.5805, 0.2746], ["O", "6g", 0.2229, 0.4568, 0.7248]], "relaxed_in": "r²SCAN", "starting_structure": "a guess, made by putting other elements into another crystal's structure, and relaxing or resizing it with learned potentials"}, "values": {"conductivity_W_per_m_K": 2.5, "conductivity_by_axis_W_per_m_K": {"a": 2.5, "b": 2.5, "c": 2.4}, "isotopically_pure_conductivity_W_per_m_K": 2.5, "conductivity_in_100_nm_grains_W_per_m_K": 2.1, "frequency_below_which_heat_is_carried_in_100_nm_grains_cm-1": {"50%": 59, "90%": 226}, "percent_of_heat_by_the_lowest_three_branches_in_100_nm_grains": 73, "lattice_thermal_diffusivity_mm2_per_s": 0.76, "isochoric_heat_capacity_MJ_per_m3_K": 3.26, "heat_carriers": {"median_free_path_nm": 26, "median_speed_km_per_s": 3.0, "median_lifetime_ps": 6.6, "percent_of_heat_capacity_that_carries_half_the_heat": 0.25}, "frequency_below_which_heat_is_carried_cm-1": {"50%": 54, "90%": 185}, "percent_of_heat_by_frequency_cm-1": {"0 to 50": 42, "50 to 100": 40, "100 to 150": 7, "150 to 200": 2, "200 to 250": 3, "250 to 300": 2, "over 300": 4}, "percent_of_heat_by_branch": {"1": 31, "2": 27, "3": 21, "4": 1, "5": 1, "6": 1, "7 to 81": 18}, "modes_that_carry_the_most_heat": [{"branch": 3, "at": "q = (1/5, 0, 0)", "equivalent_wavevectors": 6, "frequency_cm-1": 59, "speed_km_per_s": 6.3, "lifetime_ps": 7.3, "percent_of_heat": 11.8}, {"branch": 2, "at": "q = (1/5, 0, 0)", "equivalent_wavevectors": 6, "frequency_cm-1": 32, "speed_km_per_s": 3.5, "lifetime_ps": 18, "percent_of_heat": 8.7}, {"branch": 1, "at": "q = (0, 1/5, 1/9)", "equivalent_wavevectors": 6, "frequency_cm-1": 36, "speed_km_per_s": 2.9, "lifetime_ps": 22, "percent_of_heat": 6.2}, {"branch": 1, "at": "q = (1/5, 0, 0)", "equivalent_wavevectors": 6, "frequency_cm-1": 31, "speed_km_per_s": 3.4, "lifetime_ps": 12, "percent_of_heat": 5.9}, {"branch": 2, "at": "q = (0, 1/5, 1/9)", "equivalent_wavevectors": 6, "frequency_cm-1": 41, "speed_km_per_s": 3.2, "lifetime_ps": 13, "percent_of_heat": 4.6}, {"branch": 3, "at": "q = (0, 0, 1/9)", "equivalent_wavevectors": 2, "frequency_cm-1": 47, "speed_km_per_s": 5.6, "lifetime_ps": 11, "percent_of_heat": 4.6}, {"branch": 1, "at": "q = (1/5, 0, 1/9)", "equivalent_wavevectors": 6, "frequency_cm-1": 36, "speed_km_per_s": 2.9, "lifetime_ps": 15, "percent_of_heat": 4.5}, {"branch": 1, "at": "q = (0, 0, 1/9)", "equivalent_wavevectors": 2, "frequency_cm-1": 27, "speed_km_per_s": 3.8, "lifetime_ps": 15, "percent_of_heat": 2.8}], "heat_capacity_weighted_anharmonic_linewidth_percent_of_frequency": 6.0, "cubic_forces_at_classical_thermal_displacements_percent_of_harmonic": 21, "four_phonon_percent_of_heat_carrying_phonons_scattering": 10, "tunnelling_percent_of_conductivity": 37}, "ground_state": {"method": "r²SCAN", "program": "dft", "energy_above_hull_meV_per_atom": 0, "magnetic_order": "none"}, "notes_on_the_results": {"notes": ["The conductivity would be 7% higher without four-phonon scattering, and unchanged in the relaxation-time approximation.", "Our own correction for the longest sound waves, which phono3py's mesh samples poorly, gives 15% of the conductivity.", "Tunnelling isn't calculated again for the mean values without four-phonon scattering, with one isotope of each element and in grains, but is held at 0.91 W/(m K).", "By the fitted force constants, the lowest optical mode at Γ is 75 cm⁻¹, moving the atoms mostly along c, with 75% of its kinetic energy on W (39% on W1 and 36% on W2) and 21% on Sc (16% on Sc2); and the lowest mode of the waves that double the cell, at M, is 67 cm⁻¹, moving the atoms mostly perpendicular to c, with 58% of its kinetic energy on W (57% on W2), 25% on Sc (16% on Sc2) and 17% on O.", "At 600 K its phonons are strongly damped. Heat then also shifts their frequencies, which is left out, and can change the value by a third or more.", "A separate calculation of its harmonic spectrum, by frozen waves, found no imaginary mode at its own wavevectors."]}, "run_times": {"this_property": ["Drawing of randomly displaced supercells: 3 s on 4 vCPUs (Intel Xeon).", "r²SCAN single point, 56 runs: from 12 s (81 atoms, 4 k-points) to 52 s (135 atoms, 2×2×2 k-mesh) on 16 vCPUs (AMD EPYC), summing to 20 min.", "r²SCAN DFPT permittivity and Born charges with their ground state (27 atoms, 36 k-points, further k-points of its own for the field's response): 27 s on 16 vCPUs (AMD EPYC).", "phono3py and FourPhonon, phonon Boltzmann transport with three-phonon scattering and randomly sampled four-phonon processes, after a fit of force constants to given forces (27 atoms, 225 three-phonon q-points): 5.0 min on 16 vCPUs (Intel Xeon).", "Together these used 6.7 vCPU-hours."]}}